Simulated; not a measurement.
{"formula": "K2CdO2", "space_group": "Pbcn", "property": "phonon spectrum", "method": {"name": "harmonic phonons by finite displacements in r²SCAN", "program": "The DFT code for the forces and phonopy 4.13 for the interpolation, with our own scripts for the force constants and sums", "known_error": "In our tests of r²SCAN on insulators without moments, the highest optical frequency at Γ, without any longitudinal shift, was typically 1.3% from the measured one (91 crystals) and the entropy at 298 K 1.2% (62), with nine in ten within about 6 and 4%, but one soft polar mode was 30% too low."}, "notes": ["The force constants are from frozen waves at 8 distinct wavevectors, on a superlattice that is at least 12 Å across.", "The LO–TO splitting is from Born charges and ε∞ found by perturbation theory with r²SCAN.", "The optical frequencies at Γ are without the shift of the longitudinal modes.", "The sums over the modes are given whether or not the crystal survives to each temperature, and leave out anharmonicity and thermal expansion.", "An instability between the calculated wavevectors could be missed, as could a weak one to a uniform strain.", "The Debye temperature is that of a Debye spectrum with the same mean frequency, and can lie far from the usual one, which rests on the sound waves.", "The dispersion's lines are in the reciprocal axes of the conventional cell, and run from Γ up to the wave that doubles the primitive cell. A point with * is interpolated, which is least sure for the lowest branches, and can make a real mode imaginary. At ζ = 0 the longitudinal modes have their shift for that direction.", "Wavevectors q are in the reciprocal axes of the conventional cell.", "The remaining notes are on the crystal's structure and ground state.", "The gap of an oxide of Zn, Cd, In or tetravalent Sn in r²SCAN is often half the real one."], "caution": "The crystal's structure or ground state is in some doubt; see the notes after the results.", "values": {"has_imaginary_modes": false, "highest_frequency_cm-1": 478, "optical_frequencies_at_gamma_cm-1": [36, 53, 64, 70, 71, 73, 84, 85, 92, 94, 94, 96, 106, 110, 111, 112, 124, 127, 134, 139, 140, 141, 143, 148, 158, 166, 168, 168, 171, 188, 189, 189, 194, 201, 209, 212, 213, 219, 227, 234, 282, 297, 306, 321, 321, 339, 340, 344, 351, 375, 415, 419, 421, 426, 437, 440, 448], "highest_longitudinal_frequency_at_gamma_cm-1": 478, "frequencies_at_zone_boundary_cm-1": {"q = (1/2, 0, 0)": [27, 27, 36, 36, 56, 56, 68, 68, 77, 77, 90, 90, 94, 94, 102, 102, 113, 113, 119, 119, 123, 123, 135, 135, 141, 141, 165, 165, 165, 165, 172, 172, 181, 181, 192, 192, 208, 208, 222, 222, 226, 226, 262, 262, 313, 313, 329, 329, 340, 340, 347, 347, 420, 420, 421, 421, 432, 432, 445, 445], "q = (0, 0, 1/2)": [34, 34, 50, 50, 75, 75, 78, 78, 90, 90, 94, 94, 107, 107, 110, 110, 116, 116, 122, 122, 130, 130, 131, 131, 135, 135, 147, 147, 153, 153, 171, 171, 174, 174, 184, 184, 205, 205, 205, 205, 216, 216, 240, 240, 315, 315, 321, 321, 340, 340, 376, 376, 408, 408, 428, 428, 441, 441, 458, 458], "q = (1/2, 1/2, 0)": [42, 42, 53, 53, 60, 60, 73, 73, 75, 75, 80, 80, 84, 84, 94, 94, 104, 104, 115, 115, 118, 118, 139, 139, 154, 154, 156, 156, 160, 160, 169, 169, 188, 188, 192, 192, 196, 196, 228, 228, 234, 234, 260, 260, 305, 305, 311, 311, 356, 356, 363, 363, 390, 390, 435, 435, 435, 435, 452, 452], "q = (0, 1/2, 0)": [44, 44, 52, 52, 62, 62, 72, 72, 76, 76, 79, 79, 90, 90, 90, 90, 98, 98, 110, 110, 119, 119, 141, 141, 150, 150, 154, 154, 167, 167, 174, 174, 185, 185, 188, 188, 195, 195, 218, 218, 246, 246, 263, 263, 303, 303, 311, 311, 356, 356, 370, 370, 386, 386, 434, 434, 437, 437, 452, 452], "q = (1/2, 0, 1/2)": [48, 48, 48, 48, 73, 73, 73, 73, 92, 92, 92, 92, 107, 107, 107, 107, 114, 114, 114, 114, 132, 132, 132, 132, 147, 147, 147, 147, 159, 159, 159, 159, 182, 182, 182, 182, 209, 209, 209, 209, 224, 224, 224, 224, 317, 317, 317, 317, 356, 356, 356, 356, 424, 424, 424, 424, 447, 447, 447, 447], "q = (0, 1/2, 1/2)": [57, 57, 57, 57, 73, 73, 73, 73, 82, 82, 82, 82, 99, 99, 99, 99, 113, 113, 113, 113, 122, 122, 122, 122, 133, 133, 133, 133, 164, 164, 164, 164, 189, 189, 189, 189, 210, 210, 210, 210, 231, 231, 231, 231, 336, 336, 336, 336, 344, 344, 344, 344, 412, 412, 412, 412, 448, 448, 448, 448], "q = (1/2, 1/2, 1/2)": [58, 58, 58, 58, 72, 72, 72, 72, 83, 83, 83, 83, 100, 100, 100, 100, 110, 110, 110, 110, 124, 124, 124, 124, 131, 131, 131, 131, 172, 172, 172, 172, 185, 185, 185, 185, 212, 212, 212, 212, 228, 228, 228, 228, 330, 330, 330, 330, 351, 351, 351, 351, 411, 411, 411, 411, 448, 448, 448, 448]}, "dispersion_cm-1": {"(ζ, 0, 0)": {"ζ = 0": [0, 0, 0, 41, 53, 64, 70, 71, 73, 84, 85, 92, 94, 94, 97, 106, 110, 111, 112, 124, 128, 134, 139, 140, 141, 143, 148, 158, 166, 168, 171, 171, 189, 189, 189, 194, 201, 209, 213, 219, 227, 234, 249, 282, 306, 321, 321, 334, 339, 340, 344, 351, 415, 419, 421, 426, 428, 437, 440, 448], "ζ = 1/4*": [14, 19, 32, 37, 48, 64, 69, 70, 74, 81, 87, 93, 94, 95, 95, 108, 109, 113, 116, 124, 124, 125, 138, 138, 140, 142, 157, 161, 167, 168, 171, 171, 184, 185, 190, 195, 203, 210, 216, 221, 226, 231, 252, 275, 308, 319, 324, 333, 339, 340, 345, 350, 417, 420, 421, 426, 428, 435, 442, 447], "ζ = 1/2": [27, 27, 36, 36, 56, 56, 68, 68, 77, 77, 90, 90, 94, 94, 102, 102, 113, 113, 119, 119, 123, 123, 135, 135, 141, 141, 165, 165, 165, 165, 172, 172, 181, 181, 192, 192, 208, 208, 222, 222, 226, 226, 262, 262, 313, 313, 329, 329, 340, 340, 347, 347, 420, 420, 421, 421, 432, 432, 445, 445]}, "(0, ζ, 0)": {"ζ = 0": [0, 0, 0, 36, 53, 64, 70, 71, 73, 84, 85, 92, 94, 94, 96, 106, 111, 112, 114, 124, 127, 134, 139, 141, 143, 148, 149, 158, 166, 168, 168, 171, 189, 189, 193, 194, 201, 209, 212, 213, 219, 227, 263, 282, 297, 306, 321, 321, 340, 344, 351, 375, 415, 419, 420, 421, 426, 440, 448, 451], "ζ = 1/4*": [30, 30, 48, 51, 54, 55, 68, 71, 74, 78, 79, 81, 91, 92, 93, 104, 107, 107, 111, 113, 131, 136, 139, 141, 145, 149, 152, 153, 164, 168, 169, 174, 183, 190, 191, 191, 195, 197, 215, 218, 233, 239, 262, 272, 299, 307, 315, 318, 349, 352, 361, 371, 385, 409, 427, 427, 438, 441, 450, 450], "ζ = 1/2": [44, 44, 52, 52, 62, 62, 72, 72, 76, 76, 79, 79, 90, 90, 90, 90, 98, 98, 110, 110, 119, 119, 141, 141, 150, 150, 154, 154, 167, 167, 174, 174, 185, 185, 188, 188, 195, 195, 218, 218, 246, 246, 263, 263, 303, 303, 311, 311, 356, 356, 370, 370, 386, 386, 434, 434, 437, 437, 452, 452]}, "(0, 0, ζ)": {"ζ = 0": [0, 0, 0, 36, 53, 70, 71, 72, 73, 84, 92, 94, 94, 94, 96, 106, 110, 111, 112, 124, 127, 135, 139, 140, 141, 143, 148, 158, 166, 168, 168, 171, 189, 189, 189, 194, 201, 209, 212, 213, 219, 228, 234, 282, 297, 306, 321, 339, 340, 344, 351, 375, 387, 419, 421, 426, 437, 440, 448, 478], "ζ = 1/4*": [20, 32, 51, 60, 62, 67, 70, 71, 81, 82, 86, 95, 97, 103, 104, 108, 108, 114, 115, 120, 128, 129, 131, 137, 142, 148, 149, 157, 163, 168, 170, 175, 175, 177, 185, 188, 201, 208, 210, 210, 220, 220, 225, 266, 306, 313, 319, 332, 338, 346, 353, 389, 392, 414, 421, 436, 437, 444, 444, 472], "ζ = 1/2": [34, 34, 50, 50, 75, 75, 78, 78, 90, 90, 94, 94, 107, 107, 110, 110, 116, 116, 122, 122, 130, 130, 131, 131, 135, 135, 147, 147, 153, 153, 171, 171, 174, 174, 184, 184, 205, 205, 205, 205, 216, 216, 240, 240, 315, 315, 321, 321, 340, 340, 376, 376, 408, 408, 428, 428, 441, 441, 458, 458]}}, "density_of_states": {"bin_width_cm-1": 25, "percent_of_modes": [0, 3, 9, 11, 12, 9, 8, 8, 7, 4, 1, 0, 5, 5, 4, 1, 3, 7, 2]}, "mean_frequency_cm-1": 201, "mean_frequency_by_element_cm-1": {"K": 133, "Cd": 121, "O": 309}, "debye_temperature_of_the_mean_frequency_K": 386, "widest_gap_cm-1": 15, "branch_groups": [{"branches": 44, "range_cm-1": [0, 282], "kinetic_energy_percent": {"K": 54, "Cd": 25, "O": 21}}, {"branches": 16, "range_cm-1": [297, 478], "kinetic_energy_percent": {"O": 93}}], "zero_point_energy_meV_per_atom": 37.4, "vibrational_free_energy_meV_per_atom": {"50 K": 37, "100 K": 33, "200 K": 15, "298 K": -14, "600 K": -143, "1000 K": -372}, "vibrational_entropy_J_per_K_mol_atoms": {"50 K": 3.9, "100 K": 11.3, "200 K": 23.4, "298 K": 32.0, "600 K": 48.5, "1000 K": 61.1}, "isochoric_heat_capacity_J_per_K_mol_atoms": {"50 K": 7.2, "100 K": 14.2, "200 K": 20.4, "298 K": 22.6, "600 K": 24.3, "1000 K": 24.7}, "isochoric_specific_heat_at_298_K_J_per_g_K": 0.507, "mean_on_site_force_constant_N_per_m": {"K": 47, "Cd": 147, "O": 101}, "rms_displacement_along_one_axis_at_298_K_Å": {"K": 0.14, "Cd": 0.11, "O": 0.123}, "rms_displacement_along_one_axis_at_0_K_Å": {"K": 0.062, "Cd": 0.042, "O": 0.067}, "rms_displacement_by_axis_at_298_K_Å": {"K": {"a": 0.135, "b": 0.139, "c": 0.145}, "Cd": {"a": 0.13, "b": 0.109, "c": 0.088}, "O": {"a": 0.134, "b": 0.128, "c": 0.106}}}, "structure": {"cell": {"a": 9.974, "b": 6.173, "c": 6.196}, "sites": [["K", "8d", 0.1554, 0.102, 0.1087], ["Cd", "4c", 0, 0.5388, 0.25], ["O", "8d", 0.0992, 0.3003, 0.4794]], "relaxed_in": "r²SCAN", "starting_structure": "a measured one from the Crystallography Open Database"}, "ground_state": {"method": "r²SCAN", "program": "dft", "energy_above_hull_meV_per_atom": 0, "magnetic_order": "none"}, "notes_on_the_results": {"notes": ["The zone's boundary is listed only where a wave doubles the cell. The softest mode there has 53% of its kinetic energy on Cd, 33% on K and 14% on O, and moves the atoms mostly along c.", "The remaining notes are on the crystal's structure and ground state.", "Learned potentials relaxed some other structures of this formula and put them higher, and DFT didn't calculate them, so one may still be lower."]}, "run_times": {"this_property": ["r²SCAN single point (20 atoms, 64 k-points): 43 s on 4 vCPUs (Intel Xeon).", "r²SCAN single point, 72 runs: from 8 s (20 atoms, 64 k-points) to 81 s (40 atoms, 32 k-points) on 16 vCPUs, summing to 51 min.", "r²SCAN DFPT permittivity and Born charges with their ground state (20 atoms, 36 k-points, further k-points of its own for the field's response): 5 s on one H100 GPU.", "phonopy, phonon spectrum and thermal properties from given force constants (20 atoms): 3 s on 4 vCPUs (AMD EPYC).", "phonopy, phonon density of states from given force constants (20 atoms): 2 s on 4 vCPUs (AMD EPYC).", "phonopy, phonon dispersion from given force constants (20 atoms): 1 s on 4 vCPUs (AMD EPYC).", "Together these used 14 vCPU-hours and 5 s of an H100."]}}